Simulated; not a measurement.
{"fragment": "SiCl2SiCl3", "formula": "Si2Cl5", "face": "C54-TiSi₂(131)", "about": "Part of a network of reactions for the thermal atomic layer deposition of TiSi2 on itself. The slab was cut from the crystal at rev-vdW-DF2's lattice (a = 4.805, b = 8.267, c = 8.541 Å), and is 7.5 Å thick, with its lowest 50% of atoms held and Si and Ti outermost. In rev-vdW-DF2 its surface energy is 10% above that of the lowest face that was tried, (111), at chemical potentials midway between those of the film's equilibria with its two neighbouring solids. In rev-vdW-DF2's tests of this slab with Cl, CO and an adatom, a finer k-mesh than the energies' moved an energy of adsorption by up to 0.01 eV (0.8%), a wider cell (where the site was the same) by 0.008 eV (0.5%), and more held layers by 0.01 eV (0.7%), where the percentages are of those energies' mean size. By rev-vdW-DF2's static energies this ending would take up more Si even at the film's Si-poor limit, so a lone fragment here binds to a face that would probably be partly covered. The film is taken to be this form of the crystal, though it may grow in another, or be amorphous.", "method": "Plane-wave PAW DFT. rev-vdW-DF2 made the structures and vibrations, from starts that learned potentials proposed, and r²SCAN+rVV10, optB88-vdW and RPBE are single points on those structures. optB88-vdW is close kin to rev-vdW-DF2, so their agreement shows little, and RPBE has no dispersion, so it binds large fragments too weakly. A star marks what is adsorbed. Each fragment is alone in its cell on a clean face, where a film that grows is crowded and rough. Energies are electronic, with no zero-point energy unless they say so. The slab is Ti24Si48, with its lowest 36 atoms held, in a cell of 1.11 nm² by 25 Å, with a dipole correction. Its k-mesh is 2×2 shifted for structures and 3×3 shifted for energies, which are extrapolated from a Gaussian smearing of 0.2 eV. Each energy had a search for lower electronic states. rev-vdW-DF2's also tested for a magnet, and the other methods have spin only where it found one. Free molecules and solids were relaxed in rev-vdW-DF2 too, in cells and meshes of their own, and each method has one cutoff for them and the slab. Atoms count as bonded within 1.22 times the sum of their covalent radii plus 0.1 Å, and hollows of different stacking aren't told apart. Wavenumbers are with the slab held still, so by the reduced mass the stretch of a bond to one of its atoms is too low, by up to about half where that atom is much the lighter.", "search": "The learned potential PET-MAD relaxed 112 starts, which were made by docking it at random sites. It then tried 96 changes to the lowest. Another learned potential relaxed 144 more starts. DFT relaxed 5 of the proposed structures.", "known_errors": ["Against 9 binding energies of H, O and small molecules on Ru, Rh and Ir, derived from measurements, the mean absolute error was 0.33 eV (29% of the mean size) in rev-vdW-DF2, 0.49 (43%) in r²SCAN+rVV10, 0.33 (29%) in optB88-vdW and 0.29 (25%) in RPBE. In rev-vdW-DF2, all of them were too strong. RPBE's error is mostly that of NH₃ and two alkanes, which it binds too weakly or not at all. In rev-vdW-DF2, 7 differences between them of over 0.2 eV (0.61 on average) were 25% off, and 100% had the right sign. So rev-vdW-DF2 missed our pass mark (0.2 eV and 25%, with differences under 50% off and 85% right in sign). Trends between faces are barely tested. No measured case had a halogen, a precursor or a large ligand, or was on Mo or a compound.", "A random 75 early fragments were searched again, about three times as hard and from another seed. In rev-vdW-DF2 that found a state over 0.1 eV lower (3% of a mean formation energy) in 6 of them, by at most 0.8 eV. The larger ones among them had had about 50 to 65 starts on PET-MAD, where later ones have 112."], "first_starts_that_became_something_else_on_PET-MAD": {"SiCl3SiCl* + Cl*": 29, "SiCl3Si* + 2 Cl*": 19, "SiCl2SiCl2* + Cl*": 6, "SiCl2SiCl* + 2 Cl*": 5, "others": 6}, "formation_energy_eV": {"reaction": "5 HCl(g) + 2 SiH4(g) → SiCl2SiCl3* + 6.5 H2(g)", "rev-vdW-DF2": -6.53, "r²SCAN+rVV10": -6.6, "optB88-vdW": -6.7, "RPBE": -4.45, "range": "2.25 eV, 37% of their mean size (0.17 eV without RPBE)", "signs": "agree"}, "in_rev-vdW-DF2": {"bonded": "Si to 2 Ti; Cl to 1 Ti (×2)", "bonds_to_the_slab_Å": {"Si2–Ti(s)": [2.5, 3.09], "Cl3–Ti(s)": [2.39], "Cl6–Ti(s)": [2.5]}, "own_bonds_Å": {"Cl1–Si2": 2.12, "Si2–Cl3": 2.44, "Si2–Si4": 2.41, "Si4–Cl5": 2.06, "Si4–Cl6": 2.19, "Si4–Cl7": 2.06}, "bader_charge_e": -0.82, "bader_charges_e": {"Cl1": -0.72, "Si2": 0.89, "Cl3": -0.64, "Si4": 1.8, "Cl5": -0.71, "Cl6": -0.72, "Cl7": -0.73}, "work_function_eV": {"clean": 4.38, "with_it": 4.97}, "d_band_centre_of_the_bonded_atoms_when_clean_eV": 1.04, "largest_move_of_a_slab_atom_Å": 0.14, "wavenumbers_cm-1": "28 38 46 56 72 89 98 100 107 134 148 169 182 200 240 274 311 423 469 530 548", "poses_and_their_eV_above_it_on_the_structures_mesh": [["Si to 2 Ti; Cl to 1 Ti (×2)", 0.0], ["Cl to 1 Ti (×2); Si to 2 Si and 2 Ti", 0.24], ["Cl to 1 Ti (×4); Si to 2 Si and 2 Ti; Si to 1 Si", 0.33]], "structure_Å": "Cl1 0.00 0.00 3.32; Si2 -1.38 0.46 1.79; Cl3 -1.71 2.79 2.43; Si4 -3.24 -0.19 3.18; Cl5 -3.29 0.74 5.01; Cl6 -5.27 0.23 2.48; Cl7 -3.23 -2.23 3.51; Ti(s) -0.78 0.08 -0.61; Ti(s) -1.67 3.00 0.05; Ti(s) -5.35 -0.19 0.01"}, "doubts": ["Some of these results are doubtful; see the notes after them."], "notes_on_the_results": {"doubts": ["In DFT 2 of its 5 starts didn't stay whole, and the lowest of those became SiCl3SiCl* + Cl*, so this minimum may be a high and short-lived one, whose energy is no guide to how strongly the face binds it."]}, "run_times": ["a search for a fragment's poses with the learned potential PET-MAD (79 atoms): 690 s on 16 vCPUs (Intel Xeon).", "relaxations with a learned potential, and not DFT (79 atoms): 22 s on one shared H100.", "rev-vdW-DF2 relaxation of a slab, 6 runs (72 to 79 atoms): 31 to 283 s each on 16 vCPUs (AMD EPYC, Intel Xeon).", "rev-vdW-DF2 single point on a slab, with a search for lower electronic states, 3 runs (72 to 79 atoms): 14 to 344 s each on 16 vCPUs (AMD EPYC).", "r²SCAN+rVV10 single point on a slab, with a search for lower electronic states, 2 runs (72 to 79 atoms): 104 to 136 s each on 16 vCPUs (AMD EPYC, Intel Xeon).", "optB88-vdW single point on a slab, with a search for lower electronic states, 2 runs (72 to 79 atoms): 31 to 32 s each on 16 vCPUs (AMD EPYC).", "RPBE single point on a slab, with a search for lower electronic states, 2 runs (72 to 79 atoms): 27 to 40 s each on 16 vCPUs (AMD EPYC, Intel Xeon).", "rev-vdW-DF2 force constants of an adsorbate by finite differences in the DFT code, 2 runs (79 atoms): 301 to 336 s each on 16 vCPUs (AMD EPYC)."]}